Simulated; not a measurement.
{"formula": "FrLa2CuS4", "space_group": "Cmcm", "property": "refractive index and optical absorption", "method": {"name": "r²SCAN+rVV10 by independent particles, moved to HSE06's gap, without excitons, local fields, phonons or spin–orbit coupling", "program": "dft", "known_error": "In our tests on 54 crystals with direct gaps over 1.2 eV, it missed the refractive index measured below the gap by 3% on average, while Abbe numbers were about a quarter too high, and absorption near the edge was often only half the measured."}, "notes": ["r²SCAN+rVV10 misplaces the f levels of La, so the transitions from or to them are unreliable.", "The onsets share the error of HSE06's gap. In our tests on 80 compounds of Cu or Ag, HSE06 missed the measured gap by 0.35 eV on average, and was usually too narrow.", "Coordinates of k are in the reciprocal axes of the conventional cell.", "The remaining notes are on the crystal's structure and ground state.", "Nearly all the compounds of Fr from which the hull is built are copies of like elements' compounds, so a missing competing phase is likelier than usual.", "r²SCAN+rVV10 puts Cu's and Ag's filled d levels too high, so such a compound's gap is typically 0.6 to 1.1 eV too narrow, and can close."], "caution": "Some of these results are doubtful; see the notes after them.", "structure": {"cell": {"a": 4.177, "b": 14.71, "c": 14.209}, "sites": [["Fr", "4c", 0, 0.1015, 0.25], ["La", "8f", 0, 0.3655, 0.0588], ["Cu", "4c", 0, 0.8295, 0.25], ["S", "4a", 0, 0, 0], ["S", "4c", 0, 0.4118, 0.25], ["S", "8f", 0, 0.256, 0.611]], "relaxed_in": "r²SCAN+rVV10", "starting_structure": "a guess, made by putting other elements into another crystal's structure, with its cell estimated from like compounds, by learned potentials and a fit to DFT's volumes"}, "values": {"refractive_index_at_long_wavelengths": 2.36, "electronic_permittivity": 5.56, "refractive_index_at_589_nm": 2.52, "refractive_index_at_589_nm_by_polarisation": {"along a": 2.52, "along b": 2.43, "along c": 2.6}, "birefringence_at_long_wavelengths": 0.122, "birefringence_at_589_nm": 0.174, "abbe_number": null, "onset_of_direct_absorption_at_1_per_μm_eV": 3.18, "onset_above_band_gap_eV": 1.26, "onset_of_direct_absorption_at_10_per_μm_eV": 3.45, "direct_absorption_at_589_nm_per_μm": 0.4, "efficiency_of_an_ideal_solar_cell_0.5_μm_thick_by_direct_absorption_percent": 8.1}, "ground_state": {"method": "r²SCAN+rVV10", "program": "dft", "energy_above_hull_meV_per_atom": 0, "magnetic_order": "none"}, "notes_on_the_results": {"notes": ["Every transition is moved up by 0.76 eV, which makes the least direct gap 1.95 eV, as in HSE06. The band gap in HSE06 is 1.92 eV, and without phonons nothing is absorbed between the two.", "The transition across r²SCAN+rVV10's least direct gap, at the zone-boundary point k = (0, 1, 0), is forbidden or nearly so: its Kane energy 2|p|²/m is under 0.01 eV. The first transition at that point whose mean Kane energy is 1 eV or more lies 1.58 eV higher.", "Direct absorption that is under 1 per μm, but can still matter in a thick piece, begins at the least direct gap of 1.95 eV.", "Some polarisation reaches 1 per μm at 3.11 eV, and at 3.26 eV all of them do, a spread of 0.15 eV. By axis, it is first reached at 3.26 eV along a, 3.11 eV along b and 3.26 eV along c.", "Up to 9 eV, the mean ε₂, smoothed by 0.1 eV, has peaks of 5.9 at 4.2 eV and 6.6 at 8.1 eV.", "Light of 589 nm lies above the direct gap, so the index there is the real part of a complex one, which we haven't tested and which can change fast with the wavelength. The mean index rises by 0.1130 from 656 to 486 nm, for an Abbe number of 13.4, which doesn't count, since the crystal absorbs at or near those wavelengths.", "Sunlight (AM1.5G) offers 16.5 mA/cm² above the band gap of 1.92 eV, of which a film 500 nm thick on a mirror, with no reflection at its front, absorbs 5.5. With only the radiative loss of a perfect absorber with that gap, a film's efficiency would be 8.1%."]}, "run_times": {"this_property": ["HSE06 single point with band energies (16 atoms, 24 k-points, bands at 3 k-points): 24 s on 32 vCPUs (Intel Xeon).", "r²SCAN+rVV10 single point with independent-particle optics, 2 runs (16 atoms, 48 k-points): 2.1 min (1 k-point for the optics, 73 empty bands) and 22 min (126 empty bands, k·p interpolation between the k-points) on 4 vCPUs (Intel Xeon).", "Together these used 1.9 vCPU-hours."]}}